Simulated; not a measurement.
{"formula": "SmPdCd", "space_group": "P-62m", "property": "orbital make-up of the electronic states", "method": {"name": "r²SCAN, with Löwdin's projections of the states", "program": "our DFT code", "known_error": "In our tests on 61 crystals, our DFT code and VASP agreed within 0.05 eV on a centre and 1 point on a share nine times in ten, but another choice of orbitals often changes a share by 10 to 60% of itself, and typically moves a centre by 0.1 eV, or by 0.3 for an early metal's d and 0.7 for a metal's p."}, "notes": ["Our DFT code projects the states on free atoms' orbitals, made orthogonal by Löwdin's method, and our own script averages over energy, so counts and shares are approximate.", "A shell's centre is the mean energy of the middle 80% of its filled states, over all its element's atoms, and its marks are the means around their 10% and 90% points. Its count includes its share of the bonds, so a formally empty shell has one too.", "In our tests against measurement (in arXiv:1505.05245 and arXiv:2007.11150), r²SCAN put the d states of Zn and Cd 1.6 to 3.2 eV too high.", "Energies are from the Fermi level, and states are counted down to −12 eV, or −17 for Sm 5d and Cd 4d. A shell may have gaps between its marks, so its centre is a mean and needn't be a level. Weight in a distant band can pull a mark far out, and the centre too.", "Densities of states are of both spins, and are converged to about 5%, except beside narrow peaks and in dips. Those at the Fermi level are averaged over about 0.1 eV, so beside a steep edge they take in its tail.", "The rest of the states lies in shells that aren't named, such as most elements' outer s, or in no orbital, as between the atoms. Most metals' empty p shells aren't projected on, so their neighbours' counts and shares take in part of that weight.", "The d shell of Sm is wide enough to take in part of the neighbours' states, so its weight in the filled states and at the Fermi level can be too high.", "The remaining notes are on the crystal's structure and ground state.", "Sm is calculated as trivalent, with its 4f electrons held in the core, so their moment and levels are left out. Its PAW file is pslibrary's, regenerated with an added f projector that was set by agreement with VASP."], "values": {"filled_shells": {"Sm 5d": {"electrons_per_atom": 2.3, "centre_eV": -2.13, "lower_mark_eV": -4.8, "upper_mark_eV": -0.2}, "Pd 4d": {"electrons_per_atom": 9.4, "centre_eV": -3.23, "lower_mark_eV": -4.0, "upper_mark_eV": -2.5}, "Cd 4d": {"electrons_per_atom": 9.9, "centre_eV": -9.03, "lower_mark_eV": -9.2, "upper_mark_eV": -8.8}}, "states_at_the_fermi_level_per_eV_per_atom": 0.7, "mean_states_per_eV_per_atom_in_ranges_from_the_fermi_level": {"−1.5 to 0 eV": 0.45, "−0.3 to 0 eV": 0.64, "0 to 0.3 eV": 0.67, "0 to 1.5 eV": 0.64}, "shares_at_the_fermi_level_percent": {"Sm 5d": 55, "Pd 4d": 7, "the rest": 37}, "states_at_the_fermi_level_per_eV_per_atom_of_its_element": {"Sm 5d": 1.16, "Pd 4d": 0.15, "Cd 4d": 0.009}}, "structure": {"cell": {"a": 7.648, "c": 3.953}, "sites": [["Sm", "3f", 0.406, 0, 0], ["Pd", "1a", 0, 0, 0], ["Pd", "2d", "1/3", "2/3", 0.5], ["Cd", "3g", 0.7461, 0, 0.5]], "relaxed_in": "r²SCAN", "starting_structure": "a calculated one from the Materials Project"}, "ground_state": {"method": "r²SCAN", "program": "our DFT code", "energy_above_hull_meV_per_atom": 0, "magnetic_order_without_4f_moments": "none"}, "notes_on_the_results": {"notes": ["Within 1.5 eV of the Fermi level the density of states, per eV and atom and averaged over about 0.1 eV, is highest (0.76) at +0.55 eV. Within 1.5 eV of the Fermi level it is lowest (0.19) at −0.90 eV."]}, "run_times": {"this_property": ["Our DFT code, r²SCAN single point with density of states (9 atoms, 324 k-points, 1,700-point k-mesh for the density of states): 30 s on 16 vCPUs (AMD EPYC)."]}}